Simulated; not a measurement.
{"material": "amorphous Ge₃₉Se₆₁", "family": "infrared chalcogenide glasses", "design": {"base": "Se", "second": "Ge", "second_percent": 39, "third": null, "third_percent": 0, "fourth": null, "fourth_percent": 0}, "nominal_atomic_percent": {"Ge": 39.0, "Se": 61.0}, "method": "One cell of this glass, which learned potentials quenched from the melt and DFT then relaxed. One cell's values scatter about the glass's. The melts were cooled under a load, which was chosen to bring six trial glasses near their measured densities. So fast a quench leaves more disorder than a real glass has, and the composition may really crystallise or unmix. VASP then calculated the cells in r²SCAN+rVV10 at one k-point, without spin. A cell counts as relaxed if no force is over 0.15 eV/Å. A learned potential proposes how the ions follow a strain or a field, and directions in which it slides are pinned. That can leave one cell's modulus a fifth too high. The moduli are Voigt's averages, an upper bound. Neighbours are counted within 0.4 Å of the sum of their covalent radii but not across four-membered rings, and their means are over the atoms. The mean bond length averages each kind of bond's median. The formation energy is from the elements' crystals and molecules, whose runs had their own cutoff and k-meshes, with no correction. The electrons' responses are plain r²SCAN's. The spectrum is of independent electrons on a finer mesh, with the empty bands raised by HSE06's shift. Tauc's line is fitted where α is 100,000 to 400,000 per cm. The index is at 1550 nm, from that spectrum alone. The index leaves out the defects' absorption, below the Tauc gap or under 0.25 eV in r²SCAN. A nearly gapless cell's index can be a fifth from the others'.", "check_against_measurements": {"summary": "Against measurements on chalcogenide films and glasses, this method's mean error, and its root-mean-square error in a change, were: density 3% low and 4% (32 cases, and 1 with no value); Young's modulus 14% low and 20% (32 cases); index 7% high and 11% (18 cases); dielectric constant κ 4% high and 24% (8 cases, and 2 with no value); Tauc gap 22% low and 29% (27 cases). Over amorphous materials of all sorts, they were 1% high and 2% for 50 bond lengths, and 1% high and 13% for 53 coordination numbers. Between like materials the Tauc gap did no better than predicting no change. There were too few cases to judge dielectric constant κ. No formation energy or thermal conductivity was compared.", "properties": {"density": {"bar": "met", "least_change_taken_as_resolved": "10%"}, "Young's modulus": {"bar": "missed, with an error in a change of 20%, against a bar of 13% and 44% for predicting no change", "least_change_taken_as_resolved": "22%"}, "refractive index": {"bar": "missed, with an error in a change of 11%, against a bar of 3.5% and 22% for predicting no change", "least_change_taken_as_resolved": "13%"}, "mean bond length": {"bar": "missed, with an error in a change of 2.7% among films, against a bar of 2% and 22% for predicting no change", "least_change_taken_as_resolved": "4%"}, "mean coordination number": {"bar": "missed, with an error in a change of 13% (15% among films), against a bar of 10% and 69% for predicting no change", "least_change_taken_as_resolved": "17%"}}, "failed": {"Tauc gap, between like materials": "an error in a change of 29%, against a bar of 9% and 24% for predicting no change"}}, "atoms_in_the_cell": {"Ge": 39, "Se": 61}, "density_g_per_cm3": 4.303, "youngs_modulus_gpa": 15.781, "mean_coordination": 2.76, "mean_bond_length_angstrom": 2.406, "formation_energy_ev_per_atom": -0.178, "static_dielectric_constant": 11.381, "refractive_index": 2.729, "tauc_gap_ev": 1.356, "bulk_modulus_gpa": 13.646, "shear_modulus_gpa": 6.036, "electronic_dielectric_constant": 7.079, "hse06_gap_between_levels_at_gamma_ev": 0.734, "failures": [], "structure_from_the_learned_potential": {"cubic_cell_side_angstrom": 14.271, "positions_angstrom": {"Ge": [[5.076, 4.575, 3.0], [11.786, 2.581, 13.878], [10.343, 3.2, 6.416], [13.162, 2.985, 3.952], [7.164, 12.464, 11.971], [0.248, 4.445, 6.46], [13.438, 5.731, 13.405], [10.589, 13.559, 10.25], [10.959, 2.174, 2.854], [5.3, 9.474, 3.064], [14.248, 14.152, 1.694], [4.333, 7.381, 4.22], [2.674, 4.092, 9.095], [4.707, 9.857, 13.486], [9.072, 13.473, 4.133], [8.346, 2.428, 3.15], [3.183, 7.645, 7.992], [12.244, 6.363, 5.449], [0.958, 9.448, 5.442], [8.025, 8.847, 13.123], [3.029, 11.303, 7.418], [4.191, 13.887, 8.306], [8.085, 9.98, 4.403], [5.188, 6.285, 10.457], [0.642, 11.085, 2.369], [7.076, 1.029, 6.646], [9.463, 2.568, 9.475], [4.004, 12.826, 11.76], [10.213, 9.937, 10.371], [10.968, 9.723, 6.593], [6.454, 3.464, 11.577], [0.804, 2.872, 12.239], [5.294, 11.487, 1.082], [11.43, 7.937, 13.105], [8.746, 2.253, 11.839], [5.917, 2.253, 0.561], [13.31, 11.263, 8.464], [1.804, 3.305, 1.4], [1.636, 11.207, 13.69]], "Se": [[5.506, 5.455, 5.14], [1.942, 6.303, 9.567], [4.808, 3.741, 13.228], [7.594, 0.214, 2.554], [8.194, 13.259, 6.323], [1.34, 5.145, 12.714], [12.836, 4.241, 0.915], [5.262, 11.808, 8.053], [13.372, 6.196, 7.568], [0.868, 1.781, 3.282], [7.467, 8.287, 2.906], [9.602, 3.514, 13.665], [2.327, 7.275, 5.747], [12.04, 8.611, 4.741], [12.779, 2.359, 11.771], [1.907, 13.3, 8.094], [13.37, 7.807, 0.215], [4.636, 0.433, 10.49], [4.703, 1.02, 6.467], [2.86, 10.992, 5.134], [12.724, 12.652, 10.497], [10.351, 5.178, 4.853], [8.422, 8.471, 10.77], [9.041, 11.845, 9.583], [5.129, 10.767, 11.224], [1.666, 12.615, 11.8], [2.473, 3.743, 6.738], [5.925, 7.817, 13.468], [2.108, 9.604, 8.795], [9.896, 4.583, 8.426], [1.309, 2.369, 9.955], [7.603, 2.992, 5.411], [11.773, 8.976, 8.773], [5.187, 13.523, 13.693], [6.046, 11.017, 4.778], [9.781, 11.339, 3.392], [14.155, 5.3, 4.156], [8.691, 9.199, 6.604], [7.544, 5.458, 11.007], [8.076, 11.093, 13.854], [11.692, 10.119, 12.189], [11.712, 0.649, 1.028], [11.856, 6.062, 11.683], [1.038, 8.893, 2.992], [5.487, 7.476, 8.179], [2.691, 12.174, 1.374], [11.06, 0.454, 4.523], [3.673, 6.246, 2.144], [2.451, 9.035, 13.353], [11.668, 11.945, 6.699], [1.716, 1.508, 13.903], [13.814, 12.615, 3.701], [4.145, 2.422, 2.436], [13.722, 11.273, 0.275], [11.104, 1.028, 8.757], [7.402, 1.444, 8.947], [5.038, 3.922, 9.404], [13.139, 2.522, 6.361], [7.202, 4.205, 1.848], [9.539, 7.64, 0.21], [9.595, 0.043, 12.335]]}}, "structure_relaxed_by_dft": {"cubic_cell_side_angstrom": 14.345, "positions_angstrom": {"Ge": [[5.002, 4.66, 2.983], [11.933, 2.53, 13.937], [10.321, 3.213, 6.44], [13.156, 2.97, 3.904], [7.279, 12.588, 11.836], [0.187, 4.452, 6.475], [13.58, 5.721, 13.445], [10.668, 13.63, 10.324], [10.882, 2.266, 2.704], [5.219, 9.548, 2.933], [0.021, 14.195, 1.66], [4.298, 7.485, 4.262], [2.695, 4.11, 9.1], [4.942, 9.902, 13.543], [8.964, 13.614, 4.191], [8.292, 2.501, 3.346], [3.122, 7.676, 8.034], [12.263, 6.388, 5.47], [0.844, 9.486, 5.586], [8.215, 8.815, 13.125], [2.994, 11.347, 7.523], [4.191, 13.945, 8.429], [8.022, 10.087, 4.353], [5.208, 6.307, 10.453], [0.612, 11.177, 2.463], [7.069, 1.074, 6.787], [9.487, 2.572, 9.551], [4.098, 12.828, 11.89], [10.384, 9.975, 10.385], [10.921, 9.754, 6.555], [6.466, 3.489, 11.614], [0.889, 2.87, 12.291], [6.034, 11.482, 0.844], [11.636, 8.008, 13.13], [8.798, 2.284, 11.932], [5.95, 2.323, 0.59], [13.3, 11.321, 8.37], [1.801, 3.3, 1.397], [1.78, 11.24, 13.949]], "Se": [[5.432, 5.491, 5.139], [1.922, 6.296, 9.62], [4.798, 3.726, 13.246], [7.331, 0.282, 2.813], [8.22, 13.389, 6.439], [1.425, 5.143, 12.784], [12.924, 4.262, 0.881], [5.254, 11.881, 8.052], [13.411, 6.221, 7.592], [0.823, 1.747, 3.229], [7.465, 8.429, 2.791], [9.725, 3.462, 13.787], [2.26, 7.314, 5.813], [12.053, 8.645, 4.736], [12.92, 2.445, 11.804], [1.907, 13.353, 8.248], [13.577, 7.818, 0.162], [4.674, 0.39, 10.63], [4.688, 1.08, 6.653], [2.765, 11.016, 5.25], [12.809, 12.694, 10.445], [10.313, 5.256, 4.935], [8.681, 8.401, 10.804], [9.121, 11.876, 9.671], [5.232, 10.797, 11.253], [1.774, 12.607, 12.012], [2.42, 3.729, 6.758], [6.114, 7.812, 13.478], [2.085, 9.641, 8.91], [9.987, 4.572, 8.51], [1.39, 2.36, 10.003], [7.526, 3.102, 5.672], [11.855, 9.007, 8.701], [5.335, 13.523, 13.822], [5.97, 11.106, 4.684], [9.735, 11.494, 3.443], [14.175, 5.345, 4.197], [8.628, 9.299, 6.576], [7.577, 5.462, 11.043], [8.258, 11.155, 13.731], [11.903, 10.185, 12.172], [11.905, 0.591, 0.983], [11.982, 6.089, 11.733], [0.949, 8.969, 3.12], [5.438, 7.522, 8.184], [2.694, 12.195, 1.587], [10.948, 0.545, 4.457], [3.591, 6.345, 2.166], [2.698, 9.09, 13.564], [11.599, 11.995, 6.691], [1.754, 1.49, 13.972], [13.683, 12.713, 3.643], [4.119, 2.464, 2.407], [13.878, 11.184, 0.288], [11.162, 1.044, 8.861], [7.45, 1.358, 9.112], [5.073, 3.939, 9.393], [13.131, 2.554, 6.371], [7.142, 4.269, 1.899], [9.765, 7.783, 0.226], [9.638, 0.039, 12.399]]}}, "run_times": ["melt and quench on a learned NEP in LAMMPS, and an anneal on PET-MAD-S 1.6, 6 runs (100 atoms): 710 to 750 s each on 4 vCPUs (Intel Xeon).", "r²SCAN+rVV10 relaxation in VASP, 6 runs (100 atoms): 349 to 3,459 s each on 16 vCPUs (AMD EPYC, Intel Xeon).", "r²SCAN response to a field in VASP, 4 runs (100 atoms): 1,932 to 2,663 s each on 16 vCPUs (AMD EPYC).", "r²SCAN+rVV10 force constants in VASP, 4 runs (100 atoms): 472 to 861 s each on 16 vCPUs (AMD EPYC, Intel Xeon).", "r²SCAN+rVV10 elastic constants in VASP, 6 runs (100 atoms): 705 to 1,176 s each on 16 vCPUs (AMD EPYC, Intel Xeon).", "HSE06 levels in VASP, 4 runs (100 atoms): 139 to 193 s each on 16 vCPUs (AMD EPYC, Intel Xeon).", "r²SCAN optical spectrum in VASP, 4 runs (100 atoms): 333 to 849 s each on 16 vCPUs (AMD EPYC, Intel Xeon)."]}